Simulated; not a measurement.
{"formula": "BaSrCu2Se2F2", "space_group": "P4mm", "property": "point defect", "of": {"defect": "O on F's site"}, "method": {"name": "DD-RSH-CAM supercell at one k-point, with the atoms held where r²SCAN left them after a search in PBEsol, and corrected for its size", "program": "VASP 6.6.1, with our DFT code for the band gap and the permittivities, and pydefect 0.10.1 for the correction", "known_error": "Four deep acceptors' levels were 0.4 to 1.2 eV deeper than measured."}, "notes": ["Charges from +1 to −1 were calculated, in a supercell of 64 atoms whose images lie 11.7 Å apart. There, at one mean-value k-point, away from Γ, VASP relaxed eight defect structures with PBEsol, and then, with r²SCAN, the best at each charge that the defect held. A relaxation stops, often at its first step in the second functional, once it is predicted to gain under 4 meV more in the first or 8 meV in the second, and that gain is counted. One that runs out of steps may have up to 50 meV left. The size correction (after Kumagai and Oba) uses a static permittivity of 11.9 to 13.1 by axis.", "Only the nearest neighbours are listed, so longer bonds may be left out.", "A shallow level's depth isn't the hybrid's own, since the model takes its mass and permittivity from the study in r²SCAN.", "The remaining notes are on the crystal's structure and ground state.", "r²SCAN puts Cu's and Ag's filled d levels too high, so such a compound's gap is typically 0.6 to 1.1 eV too narrow, and can close."], "caution": "Some of these results are doubtful; see the notes after them.", "structure": {"cell": {"a": 4.134, "c": 9.022}, "sites": [["Ba", "1a", 0, 0, 0], ["Sr", "1b", 0.5, 0.5, 0.3323], ["Cu", "2c", 0.5, 0, 0.659], ["Se", "1a", 0, 0, 0.501], ["Se", "1b", 0.5, 0.5, 0.8199], ["F", "2c", 0.5, 0, 0.1803]], "relaxed_in": "r²SCAN", "starting_structure": "a calculated one from the Open Quantum Materials Database"}, "values": {"host_band_gap_eV": 3.45, "stable_charges": [0, -1], "transition_levels": [{"charges": "0/-1", "above_valence_band_eV": 0.1, "below_conduction_band_eV": 3.35, "kind": "shallow acceptor"}]}, "ground_state": {"method": "r²SCAN", "program": "our DFT code", "energy_above_hull_meV_per_atom": 6, "magnetic_order": "none"}, "notes_on_the_results": {"notes": ["VASP then ran DD-RSH-CAM on two of the defect's structures and on the perfect cell, with the atoms held. Those are the states that were stable in r²SCAN or might become so, and the hybrid hasn't tested any other charge. The valence-band top is the perfect cell's highest level, moved by r²SCAN's step from its k-point to the true top, and the gap of 3.4 eV is DD-RSH-CAM's by our DFT code. DD-RSH-CAM's share of exact exchange falls from 100% at short range to 18% at long range, which is the inverse of the crystal's electronic permittivity, and is half way between at 0.4 Å. In our tests DD-RSH-CAM gives Cu₂O its measured gap, but makes those of CuCl, CuBr and CuI 0.5 to 0.8 eV too wide.", "As the Fermi level rises through the gap, the defect's charge goes from 0 to −1. (0/−1) is shallow: no deeper state of its hole was found, and a hydrogen-like model with a calculated band mass of 1.2 free-electron masses binds it by roughly 0.1 eV. No positive state was found to be stable in the gap.", "Counting from the valence-band top, the study from r²SCAN's energies, in HSE06's gap of 2.5 eV, has (0/−1) shallow, about 0.1 eV from the valence-band top by a hydrogen-like model.", "At a charge of −1, it has 2 Sr at 2.35 Å, 2 Ba at 2.48 Å and 4 F at 3.02 Å, where F had 2 Sr at 2.48 Å, 2 Ba at 2.63 Å and 4 F at 2.92 Å.", "In DD-RSH-CAM some of the charge is in a band at a charge of 0, so that state is left out.", "These further numbers aren't settled. A state at a charge of 0 isn't counted, since some of the charge is in a band. If it is counted, then by DD-RSH-CAM's own states, at 0 and −1, (0/−1) lies 0.43 eV above the valence-band top. The energy of so spread a hole depends on the cell. At its one k-point, the perfect crystal's highest filled level lies 0.06 eV below the valence-band top, and the hole gains up to 0.31 eV by exchange with itself."]}, "run_times": {"this_property": ["Our DFT code, r²SCAN DFPT permittivity and Born charges with their ground state (8 atoms, 100 k-points, further k-points of its own for the field's response): 73 s on 4 vCPUs (AMD EPYC).", "Our DFT code, RPA@r²SCAN dielectric matrix at one q-point with its ground state (8 atoms, 4 k-points, 643 empty bands, 150 eV screening cutoff): 7 s on 16 vCPUs (AMD EPYC).", "Our DFT code, DD-RSH-CAM single point (8 atoms, 64 k-points): 43 s on 16 vCPUs (Intel Xeon).", "Our DFT code, r²SCAN single point (8 atoms, 64 k-points): 7 s on 4 vCPUs (Intel Xeon).", "Our DFT code, HSE06 single point (8 atoms, 64 k-points): 15 s on 16 vCPUs (AMD EPYC).", "Our DFT code, r²SCAN single point with band energies (8 atoms, 128 k-points, bands at 4 k-points): 12 s on 4 vCPUs (Intel Xeon).", "Our DFT code, r²SCAN DFPT Γ-point phonons, permittivity and Born charges with their ground state (8 atoms, 100 k-points, further k-points of its own for the field's response): 36 s on 16 vCPUs (AMD EPYC).", "pydefect, finite-size charge corrections, 9 runs: 2 to 3 s each on 4 vCPUs, summing to 21 s.", "Its runs, timed or not, include those on the perfect crystal, and the semilocal search for the defect's structures."]}}